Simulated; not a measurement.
{"formula": "LiAc2PtO6", "space_group": "P2_1/c", "property": "plasma frequency and Fermi velocity", "method": {"name": "r²SCAN", "program": "The DFT code and BoltzTraP2 26.3.1", "known_error": "In our tests on 28 metals, its plasma frequencies missed the measured ones by 13% in the median and were mostly too high, most of all in the magnets Fe and FeSn, at 1.7 and 2.6 times the measured."}, "notes": ["BoltzTraP2 interpolated the bands from 226 irreducible k-points. The sums over the Fermi surface are at 300 K, without spin–orbit coupling. The plasma frequency is Drude's, unscreened. All electrons are taken to have one mean free path λ, which isn't calculated. Correlations that make electrons heavier are left out.", "These are the figures of the magnetic order that is given, and can change much with that order.", "The remaining notes are on the crystal's structure and ground state.", "Without a U, r²SCAN can turn an insulating oxide or halide with moments into a metal.", "The magnetic orders were compared without spin–orbit coupling, which is strong on Pt, and can change which is lowest.", "r²SCAN can give a metal moments that are too large, or that the real one lacks, and can choose the wrong order."], "values": {"plasma_frequency_eV": 1.13, "rms_fermi_velocity_1e5_m_per_s": 1.11, "resistivity_times_mean_free_path_1e-16_ohm_m2": 46.7, "lowest_plasma_frequency_eV": 1.03, "highest_plasma_frequency_eV": 1.23, "resistivity_times_mean_free_path_along_best_axis_1e-16_ohm_m2": 40.2, "resistivity_times_mean_free_path_along_worst_axis_1e-16_ohm_m2": 52.2, "spin_polarisation_of_current_percent": -100}, "structure": {"cell": {"a": 5.709, "b": 5.607, "c": 9.785, "beta": 125.68}, "sites": [["Li", "2a", 0, 0, 0], ["Pt", "2d", 0.5, 0, 0.5], ["Ac", "4e", 0.2472, 0.0096, 0.7489], ["O", "4e", 0.2141, 0.2341, 0.4699], ["O", "4e", 0.2373, 0.7433, 0.4706], ["O", "4e", 0.3102, 0.0017, 0.2549]], "relaxed_in": "r²SCAN", "starting_structure": "a calculated one from the Alexandria database"}, "ground_state": {"method": "r²SCAN", "program": "dft", "energy_above_hull_meV_per_atom": 0, "magnetic_order": "ferromagnetic"}, "notes_on_the_results": {"notes": ["The plasma frequency is 1.23 eV along b, 1.13 at 14° from c and 1.03 at 14° from the normal to the bc plane, with a root mean square of 1.13.", "The resistivity times λ is 40.2 × 10⁻¹⁶ Ω m² along b, 49.4 at 16° from the normal to the ab plane and 52.2 at 16° from a, with a harmonic mean of 46.7.", "The mean plasma frequency is 0.02 eV for the majority spin and 1.13 eV for the minority spin, which add in squares. In these sums the two spins have 0.00 and 0.51 states per eV and atom. With one relaxation time, the current's spin polarisation is 100%, in favour of the minority spin.", "The remaining notes are on the crystal's structure and ground state.", "Spin–orbit coupling takes the ground state's largest spin moment from 0.33 to 0.22 μB."]}, "run_times": {"this_property": ["r²SCAN single point with band energies, 3 runs (20 atoms, 480 k-points, spin-polarised): from 3.6 min (bands at 84 k-points) to 4.5 min (bands at 226 k-points) on 16 vCPUs (Intel Xeon), summing to 13 min.", "BoltzTraP2, band interpolation and Boltzmann transport, 2 runs (20 atoms): 5 s (10 bands, 84 irreducible k-points) and 6 s (11 bands, 226 irreducible k-points) on 4 vCPUs (Intel Xeon).", "Together these used 3.4 vCPU-hours."]}}